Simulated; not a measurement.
{"formula": "Ca2ZnO3", "space_group": "Cmc2_1", "property": "point defect", "of": {"defect": "Ce on Ca's site"}, "method": {"name": "r²SCAN supercell at one k-point, searched from several starting structures in PBEsol, corrected for its size, and set against HSE06's band edges", "program": "VASP 6.6.1, with our DFT code for the band edges and the permittivity, and pydefect 0.10.1 for the correction", "known_error": "Levels of a 4f shell weren't checked against measurement, but in r²SCAN Eu's lay 1.1 and 2.9 eV nearer the valence band, in two crystals, than an empirical model of spectra puts them; formation energies were 0.5 eV off for Schottky and Frenkel pairs, nearly all in halides, and a like calculation of neutral oxygen vacancies was 0.8 eV off."}, "notes": ["Charges from +2 to −2 were calculated, in a supercell of 72 atoms whose images lie 9.7 Å apart. There, at one mean-value k-point, away from Γ, VASP relaxed 20 defect structures with PBEsol, and then, with r²SCAN, the best at each charge that the defect held. A relaxation stops, often at its first step in the second functional, once it is predicted to gain under 4 meV more in the first or 8 meV in the second, and that gain is counted. One that runs out of steps may have up to 50 meV left. The size correction (after Kumagai and Oba) uses a static permittivity of 7.1 to 13.7 by axis.", "Where Ce has a partly filled d or f shell, its levels are less sure, since r²SCAN misplaces such a shell. Spin–orbit coupling is left out, though it is strong in the f shell of Ce.", "Only the nearest neighbours are listed, so longer bonds may be left out.", "The remaining notes are on the crystal's structure and ground state.", "The gap in r²SCAN is typically 20 to 30% too narrow, by our tests."], "caution": "Some of these results are doubtful; see the notes after them.", "structure": {"cell": {"a": 11.246, "b": 6.483, "c": 4.83}, "sites": [["Ca", "8b", 0.1601, 0.1772, 0], ["Zn", "4a", 0, 0.3382, 0.4701], ["O", "4a", 0, 0.3683, 0.051], ["O", "8b", 0.1536, 0.1766, 0.5095]], "relaxed_in": "r²SCAN", "starting_structure": "a calculated one from the Alexandria database"}, "values": {"stable_charges": null, "transition_levels": null, "formation_energy_with_fermi_level_at_valence_band_top_eV": null, "formation_energy_with_fermi_level_in_mid_gap_eV": null}, "ground_state": {"method": "r²SCAN", "program": "our DFT code", "energy_above_hull_meV_per_atom": 100, "magnetic_order": "none"}, "notes_on_the_results": {"notes": ["The band edges are HSE06's, by our DFT code, 4.1 eV apart. Aligned by the mean electrostatic potential, HSE06's valence-band top lies 0.79 eV below r²SCAN's, and its conduction-band bottom 0.32 eV above r²SCAN's, whose gap is 2.96 eV with the supercell's settings. Unless it is said below, a deep level stays put while those edges move, so its depth changes by that edge's shift.", "The defect's levels aren't settled, since at a charge of −2 the whole cell rearranged. Started from the same rearrangement, the perfect supercell gains nothing that matters in PBEsol, so the rearrangement is the defect's own, and reaches too far for this cell.", "The study goes on without counting those runs of the defect, so none of the numbers below is settled. That leaves no calculated state at a charge of −2, though one there may be stable. It may lie far lower, so any formation energy below may be far too high, and any charge beyond those that were calculated is a guess. As the Fermi level rises through the gap, the defect's charge goes from +2 to +1, then 0. (+2/+1) lies 2.13 eV above the valence-band top and 1.94 eV below the conduction-band bottom. (+1/0) isn't settled: at a charge of 0, a further electron may well be held like the one before it, but this method can't show by how much. It isn't known whether the defect can turn negative.", "At a charge of +2, it has 5 O at 2.10 to 2.33 Å, where Ca had 5 O at 2.20 to 2.46 Å. At a charge of +1, with one unpaired electron and 93% of the atoms' spin on one Ce, it has 5 O at 2.20 to 2.43 Å, where Ca had 5 O at 2.20 to 2.46 Å.", "Formation energy, not settled: 0.12 eV with the Fermi level in mid-gap (−3.95 eV at the valence-band top and 2.18 eV or less at the conduction-band bottom), under the conditions of growth that favour the defect most, with chemical potentials, counted from the elements at 0 K, of −4.61 eV for Ce and −3.16 eV for Ca, in equilibrium with elemental Zn, solid CaO from the Materials Project, solid ZnO from the Materials Project and solid Ce₁₁O₂₀ from the Materials Project. Where the energy is below zero, the defect would form until it had moved the Fermi level. These energies put the crystal 100 meV per atom above its competing phases of other formulas, so it is taken as level with them, which narrows the chemical potentials' range or fixes them.", "At a charge of +1 the defect can capture a hole from the valence-band top, which frees 2.13 eV. Its luminescence isn't settled, since its levels aren't, so these numbers are only for information. The atoms then move, by 1.4 amu^½ Å in mass-weighted distance, and give 0.86 eV to phonons, so the emission peaks at 1.27 eV. Of that relaxation, 0.35 eV is the correction for the cell's size, mostly for the ions' polarisation beyond it. The motion and its forces are only those within the cell. By the forces that set off that motion, the phonons' mean energy is 61 meV, and so the Huang–Rhys factor is 14. That makes the band 0.54 eV wide at half its height in the cold, and 0.59 eV at 300 K. The two states' parabolas cross 0.47 eV up, which is the classical barrier to capture without light. Any error in HSE06's gap passes into these energies.", "These further numbers aren't settled. A state at a charge of −2 isn't counted, since the whole cell rearranged, and some of the charge is in a band. If it is counted, then by r²SCAN's own states, at +2, +1, 0 and −2, (+1/0) lies 0.22 eV inside the conduction band, and the uncounted state at a charge of −2 misses being stable by 1.07 eV. A carrier in a wide orbital is counted from its band edge there, and moves with it from r²SCAN to HSE06. The energy of so spread an electron depends on the cell. At its one k-point, the perfect crystal's lowest empty level lies 0.52 eV above the conduction-band bottom.", "Another form of this crystal is 2 meV per atom lower, so this one may be unstable to a distortion that this supercell can't hold."]}, "run_times": {"this_property": ["Our DFT code, r²SCAN single point (12 atoms, 48 k-points): 9 s on 4 vCPUs (AMD EPYC).", "Our DFT code, HSE06 single point with band energies (12 atoms, 48 k-points, bands at 1 k-point): 50 s on 16 vCPUs (AMD EPYC).", "Our DFT code, r²SCAN single point with band energies (12 atoms, 150 k-points, bands at 4 k-points): 14 s on 4 vCPUs (AMD EPYC).", "Our DFT code, r²SCAN DFPT Γ-point phonons, permittivity and Born charges with their ground state (12 atoms, 48 k-points, further k-points of its own for the field's response): 32 s on 16 vCPUs (AMD EPYC).", "pydefect, finite-size charge corrections, 19 runs: 2 to 4 s each on 4 vCPUs, summing to 48 s.", "Its runs, timed or not, include those on the perfect crystal, and any on an element, but not those behind its hull of competing phases."]}}